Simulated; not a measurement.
{"formula": "Sr2MnAs2", "space_group": "Cmc2_1", "property": "electronic permittivity and Born charges", "method": {"name": "HSE06 perturbation theory, with the ions held, on the structure from r²SCAN+rVV10, in its magnetic order and averaged over that order's domains", "program": "dft", "known_error": "In our tests of HSE06 on 15 magnetic insulators, beside four in which it gave no value or didn't finish, the electronic permittivity was typically 6% from the measured one, and no crystal's mean error was much over 10%, except in two compounds of Eu, whose values were 20 and 51% too high."}, "notes": ["The indices and the reflectance, at normal incidence, hold well below the gap and above the vibrations, and the polarisability is by Clausius and Mossotti's relation. A single permittivity is a mean over directions, and the single index and the reflectance follow from the mean electronic permittivity. The principal indices are listed lowest first, and the birefringence is their spread.", "Tensors have x along a and y in the plane of a and b, and a Born tensor is that of the atom at its site's listed position, with a row for each direction of the field. An element's sites are numbered in the structure's order.", "The structure's stability wasn't tested in HSE06.", "The remaining notes are on the crystal's structure and ground state.", "Without a U, the gap in r²SCAN+rVV10 of a compound with moments on an open d shell can be several times too narrow.", "r²SCAN+rVV10 can choose the wrong magnetic order, or give one to a crystal that really has none."], "caution": "Some of these results are doubtful; see the notes after them.", "values": {"electronic_permittivity": 7.89, "refractive_index": 2.81, "principal_refractive_indices": [2.75, 2.827, 2.847], "birefringence": 0.097, "reflectance_below_the_gap": 0.225, "electronic_polarisability_Å3_per_formula_unit": 22.9, "electronic_permittivity_tensor": [[8.1, 0, 0], [0, 7.56, 0], [0, 0, 7.99]], "born_charges_e": [{"site": "Sr1", "mean": 2.05, "tensor": [[2.25, 0, 0], [0, 1.45, -0.16], [0, -0.17, 2.45]]}, {"site": "Sr2", "mean": 2.36, "tensor": [[2.2, 0, 0], [0, 2.97, -0.58], [0, -0.57, 1.9]]}, {"site": "Mn", "mean": 1.58, "tensor": [[1.89, 0, 0], [0, 1.26, -0.07], [0, 0.26, 1.59]]}, {"site": "As1", "mean": -2.98, "tensor": [[-3.45, 0, 0], [0, -2.92, -0.24], [0, -0.06, -2.56]]}, {"site": "As2", "mean": -3.01, "tensor": [[-2.89, 0, 0], [0, -2.76, 0.55], [0, 0.37, -3.39]]}]}, "structure": {"cell": {"a": 4.381, "b": 16.421, "c": 7.649}, "sites": [["Sr", "4a", 0, 0.0361, 0], ["Sr", "4a", 0, 0.2063, 0.331], ["Mn", "4a", 0, 0.4076, 0.1433], ["As", "4a", 0, 0.1663, 0.7215], ["As", "4a", 0, 0.44, 0.7976]], "relaxed_in": "r²SCAN+rVV10", "starting_structure": "a calculated one from the Alexandria database"}, "ground_state": {"method": "r²SCAN+rVV10", "program": "dft", "energy_above_hull_meV_per_atom": 30, "magnetic_order": "antiferromagnetic"}, "notes_on_the_results": {"notes": ["Where the gap without exact exchange is narrow or closed, as it is here, HSE06's electronic permittivity can be far off.", "The remaining notes are on the crystal's structure and ground state.", "The crystal lies 30 meV per atom above another structure of this formula, one from Alexandria in space group Ibam."]}, "run_times": {"this_property": ["HSE06 single point (20 atoms, 18 k-points, spin-polarised): 2.3 min on 16 vCPUs (Intel Xeon).", "HSE06 DFPT permittivity and Born charges with their ground state (20 atoms, 18 k-points, further k-points of its own for the field's response, spin-polarised): 48 min on 32 vCPUs (Intel Xeon).", "Together these used 26 vCPU-hours."]}}